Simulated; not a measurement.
{"formula": "K2Y4Cu4Se9", "space_group": "C2/m", "property": "elastic stiffness", "method": {"name": "r²SCAN, from the stresses under strains of about 1% with the atoms relaxed, at 0 K", "program": "dft", "known_error": "In our tests of r²SCAN on semiconductors and insulators without moments, the bulk modulus was typically 6% from the measured one (167 crystals), and the shear modulus 4%, mostly too high (57)."}, "notes": ["The constants are the independent ones, in Voigt's notation, with x along a and y in the plane of a and b.", "The first three moduli are a polycrystal's, as Hill's means of Reuss's and Voigt's bounds, and they give the sound speeds and the Debye temperature. The hydrostatic bulk modulus is a single crystal's, in the limit of zero pressure. The minimum conductivity is Cahill's estimate of what vibrations alone would carry in the same solid fully disordered, at high temperature, and isn't the crystal's.", "An elastically stable crystal can still have unstable vibrations.", "The remaining notes are on the crystal's structure and ground state.", "r²SCAN puts Cu's and Ag's filled d levels too high, so such a compound's gap is typically 0.6 to 1.1 eV too narrow, and can close."], "values": {"bulk_modulus_GPa": 50.1, "shear_modulus_GPa": 29.8, "young_modulus_GPa": 74.7, "poisson_ratio": 0.25, "elastically_stable": true, "elastic_constants_GPa": {"C11": 79.1, "C12": 35.1, "C13": 29.5, "C22": 110, "C23": 20.6, "C33": 93.9, "C44": 26.2, "C55": 26.6, "C66": 33.6, "C15": 4.7, "C25": 0.7, "C35": -2.2, "C46": -0.1}, "density_g_per_cm3": 5.11, "hydrostatic_bulk_modulus_GPa": 49.8, "bulk_modulus_bounds_GPa": [49.8, 50.4], "shear_modulus_bounds_GPa": [29.2, 30.5], "universal_anisotropy_index": 0.23, "bulk_over_shear_modulus": 1.68, "young_moduli_along_x_y_z_GPa": [61.1, 93.6, 81.7], "linear_compressibilities_along_x_y_z_per_TPa": [7.71, 5.32, 7.04], "longitudinal_sound_speed_km_per_s": 4.19, "transverse_sound_speed_km_per_s": 2.42, "mean_sound_speed_km_per_s": 2.68, "debye_temperature_K": 277, "minimum_lattice_thermal_conductivity_W_per_m_K": 0.6}, "structure": {"cell": {"a": 14.247, "b": 4.1, "c": 16.479, "beta": 109.28}, "sites": [["K", "4i", 0.0321, 0, 0.7679], ["Y", "4i", 0.2333, 0, 0.6041], ["Y", "4i", 0.3449, 0, 0.9445], ["Cu", "4i", 0.2405, 0, 0.2285], ["Cu", "4i", 0.4274, 0, 0.5295], ["Se", "2a", 0, 0, 0], ["Se", "4i", 0.1348, 0, 0.4238], ["Se", "4i", 0.3018, 0, 0.105], ["Se", "4i", 0.3548, 0, 0.7777], ["Se", "4i", 0.392, 0, 0.3704]], "relaxed_in": "r²SCAN", "starting_structure": "a calculated one from the Materials Project"}, "ground_state": {"method": "r²SCAN", "program": "dft", "energy_above_hull_meV_per_atom": 6, "magnetic_order": "none"}, "run_times": {"this_property": ["r²SCAN relaxation in a fixed cell for the elastic constants, 5 runs (19 atoms, 120 k-points): from 1.8 min (4 steps) to 5.8 min (5 steps) on 4 vCPUs, summing to 14 min.", "r²SCAN relaxation in a fixed cell for the elastic constants (19 atoms, 120 k-points, 4 steps): 5 s on one H100 GPU.", "r²SCAN relaxation in a fixed cell for the elastic constants, 3 runs (19 atoms, 120 k-points): from 47 s (4 steps) to 3.5 min (5 steps) on 16 vCPUs, summing to 5.5 min.", "r²SCAN single point for the elastic constants (19 atoms, 120 k-points): 41 s on 4 vCPUs (Intel Xeon 6975P-C).", "Together these used 2.5 vCPU-hours and 5 s of an H100."]}}